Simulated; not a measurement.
{"material": "amorphous ErTaO₄ on monolayer WS₂", "family": "amorphous insulators on monolayer channels", "design": {"channel": "WS2", "host": "Ta", "guest": "Er", "share": 0.5, "nitrogen": 0}, "what": "one periodic stack of amorphous ErTaO₄ and monolayer WS₂, with two interfaces", "formula": "Er18Ta18W12H8O76S24", "method": "A stack is periodic, with one perfect trigonal prismatic sheet of 12 formula units between the two faces of a film of the insulator. The film was melted and quenched alone by the learned potential PET-MAD, with every mass set to 25 u, and four hydrogens on each face, which extra anions balance (two H₂O in an oxide). Restraints kept it within 21 Å, the anions apart, and each hydrogen on an anion near its face. That potential, with D3's dispersion, laid the sheet on the film and set the stack's height. Then r²SCAN+rVV10 relaxed its atoms for up to about eight steps at Γ, and r²SCAN at one other k-point lined up the sheet and the film's middle by the potentials at their atoms. The insulator's edges are medians over 6 cells of the glass alone, which PET-MAD quenched and r²SCAN relaxed. They are from PBE0 with 1/ε∞ of exact exchange, in one snapshot of PET-MAD's zero-point and 300 K vibrations. The sheet is cut from the 2H crystal, as r²SCAN+rVV10 relaxes that. Its edges are the free sheet's in HSE06, each moved as spin–orbit coupling moves r²SCAN's. The code is our DFT code, but for the crystal, the spin–orbit shifts and the glass's ε∞, which are VASP's.", "check_against_measurements": {"summary": "This method failed its check, against 20 barriers for holes by photoemission on MoS₂ and WS₂ of one or more layers. A change of insulator was 1.31 eV off (root mean square), where 0.5 was allowed and predicting no change gives 1.28. The values were 1.0 eV off, and the worst, one each of TiO₂ and ZnO, 2.5 eV. Three changes of channel on silica were 0.95 eV off, against 0.57. Six conduction edges by internal photoemission were from 0.4 eV too low to 1.4 eV too high. These figures are from before hydrogen was tethered to the anions in the melt. The channel's gap, which the barrier for electrons subtracts, is unchecked, as are the density, the permittivity and the bonds.", "properties": {}}, "known_limit": "Where our DFT code holds a lanthanide's 4f shell in the core, it uses pslibrary's PAW files with an added f projector. That projector was set by agreement with VASP, so a repeat in VASP isn't wholly independent.", "caveats": ["The barriers rest on the dipoles of the film's faces, which the potential and the assumed amount of hydrogen set, and the standard errors leave that out. The potential feels no long-range field, and nothing keeps a film unpolarised. So a stack's barriers are for the film's middle, between faces whose own can differ by 2 eV. An insulator that is grown on a sheet may meet it quite differently, and its screening of the sheet's gap isn't included.", "A stack has a gap if r²SCAN gives it over 0.3 eV at its one k-point. The others are averaged in, and the mean is unsound if they are the majority.", "The learned potential treated Er as Y. DFT has Er with its 4f shell in the core, so the edges leave out any 4f levels.", "By our own rule, a cell is partly crystallised if its cations' strongest Bragg peak is over half a perfect crystal's. Glassy ones have 0.15 to 0.4 of it, and some lie between.", "The hybrid's gaps of these glasses can miss those of real films by about 2 eV either way. Silica's is 9.9 eV against a measured 8.9 (Afanas'ev and Stesmans, 2000).", "The quick quench leaves defects in some films, such as molecules of water, or silicon with under four anions."], "this_stack": {"electron_barrier_ev": 1.8, "hole_barrier_ev": 1.809, "r2scan_gap_at_one_k_point_ev": 2.394}, "mean_of_all_stacks": {"electron_barrier_ev": 1.552, "hole_barrier_ev": 2.058, "percent_with_a_gap": 100.0}, "partly_crystallised": false, "strongest_bragg_peak_of_the_cations": 0.334, "closest_pair_across_without_hydrogen": {"atoms": "S–O", "angstrom": 2.86}, "hydrogens_on_no_anion": 0, "oxygens_with_two_or_more_hydrogens": 3, "quench_ps": 14.1, "structure_from_learned_potential": {"lattice_angstrom": [[10.97, 0.0, 0.0], [-5.485, 9.5, 0.0], [0.0, 0.0, 23.068]], "sites_fractional": [["W", 0.1687, 0.6707, 0.0622], ["S", 0.8331, 0.334, 0.9958], ["S", 0.8357, 0.3388, 0.131], ["W", 0.3355, 0.0035, 0.0638], ["S", 0.0019, 0.6713, 0.9946], ["S", 0.0012, 0.6698, 0.1294], ["W", 0.1691, 0.1707, 0.0632], ["S", 0.8358, 0.8381, 0.9949], ["S", 0.835, 0.8363, 0.1307], ["W", 0.3357, 0.5026, 0.0616], ["S", 0.0011, 0.1689, 0.9956], ["S", 0.0021, 0.1696, 0.1312], ["W", 0.5007, 0.8361, 0.0627], ["S", 0.1654, 0.5015, 0.9953], ["S", 0.1695, 0.5021, 0.1286], ["W", 0.5019, 0.337, 0.0626], ["S", 0.1693, 0.0043, 0.996], ["S", 0.1685, 0.004, 0.1311], ["W", 0.6686, 0.6705, 0.062], ["S", 0.335, 0.3355, 0.9944], ["S", 0.3362, 0.3382, 0.1305], ["W", 0.8354, 0.003, 0.0632], ["S", 0.5015, 0.6709, 0.9943], ["S", 0.5012, 0.6691, 0.13], ["W", 0.6678, 0.171, 0.0638], ["S", 0.3356, 0.8384, 0.9954], ["S", 0.3343, 0.8357, 0.1308], ["W", 0.8348, 0.5032, 0.0621], ["S", 0.5019, 0.1696, 0.9959], ["S", 0.5013, 0.1715, 0.1311], ["W", 0.0017, 0.8373, 0.0628], ["S", 0.6689, 0.5033, 0.9938], ["S", 0.6691, 0.5048, 0.1292], ["W", 1.0, 0.3349, 0.0631], ["S", 0.6686, 0.0042, 0.9957], ["S", 0.6673, 0.004, 0.1299], ["Er", 0.4965, 0.4748, 0.7282], ["Er", 0.6519, 0.7457, 0.3221], ["O", 0.0941, 0.5997, 0.3845], ["Ta", 0.8938, 0.9039, 0.6314], ["O", 0.7065, 0.4324, 0.5671], ["O", 0.1006, 0.1645, 0.3456], ["O", 0.1662, 0.4572, 0.7814], ["O", 0.3868, 0.3714, 0.8181], ["O", 0.0735, 0.1064, 0.8055], ["O", 0.1215, 0.9487, 0.2949], ["O", 0.0063, 0.0959, 0.6774], ["Er", 0.8688, 0.6126, 0.8365], ["O", 0.9108, 0.2072, 0.2662], ["Ta", 0.7497, 0.3954, 0.7102], ["Er", 0.6775, 0.0812, 0.301], ["O", 0.3584, 0.397, 0.4242], ["O", 0.7058, 0.9096, 0.2493], ["O", 0.2494, 0.3071, 0.7199], ["O", 0.5347, 0.6858, 0.7452], ["Ta", 0.7227, 0.4594, 0.3087], ["Er", 0.2541, 0.5094, 0.6098], ["Er", 0.7904, 0.3299, 0.4295], ["O", 0.0441, 0.8381, 0.8191], ["O", 0.7788, 0.525, 0.3884], ["O", 0.962, 0.2918, 0.3962], ["O", 0.3358, 0.7243, 0.5753], ["Er", 0.3309, 0.3423, 0.3297], ["O", 0.709, 0.4866, 0.7733], ["O", 0.3264, 0.1939, 0.266], ["O", 0.1354, 0.7906, 0.528], ["O", 0.4716, 0.0467, 0.2744], ["O", 0.9027, 0.5681, 0.281], ["Ta", 0.4396, 0.0601, 0.6931], ["O", 0.2429, 0.8067, 0.3126], ["Ta", 0.2796, 0.3234, 0.4968], ["Er", 0.1273, 0.9618, 0.4902], ["O", 0.9336, 0.482, 0.8873], ["Ta", 0.6169, 0.5351, 0.5894], ["O", 0.6551, 0.7351, 0.4178], ["O", 0.1176, 0.9739, 0.6281], ["O", 0.7869, 0.9888, 0.7677], ["O", 0.1335, 0.347, 0.8759], ["O", 0.9302, 0.9158, 0.5478], ["O", 0.5971, 0.0958, 0.3968], ["Er", 0.8518, 0.1651, 0.6903], ["O", 0.0599, 0.3668, 0.6708], ["O", 0.9461, 0.8643, 0.4312], ["O", 0.8012, 0.2365, 0.5226], ["O", 0.9344, 0.5606, 0.6877], ["O", 0.4763, 0.8857, 0.81], ["O", 0.6315, 0.4451, 0.665], ["Ta", 0.9637, 0.1262, 0.4051], ["Ta", 0.2913, 0.6889, 0.3558], ["Ta", 0.5891, 0.8703, 0.7567], ["O", 0.1343, 0.6008, 0.2362], ["Er", 0.9581, 0.015, 0.2746], ["O", 0.328, 0.0349, 0.8757], ["Er", 0.5675, 0.8969, 0.4352], ["O", 0.2582, 0.5155, 0.3213], ["O", 0.7646, 0.3141, 0.3282], ["O", 0.3942, 0.9839, 0.6186], ["O", 0.3791, 0.192, 0.6742], ["Ta", 0.199, 0.1686, 0.6542], ["O", 0.9069, 0.8398, 0.7131], ["O", 0.2133, 0.4479, 0.5142], ["Er", 0.1821, 0.7793, 0.6166], ["O", 0.0681, 0.614, 0.7948], ["Er", 0.1512, 0.6173, 0.4898], ["O", 0.5681, 0.511, 0.3282], ["O", 0.054, 0.5264, 0.5841], ["O", 0.786, 0.7676, 0.8304], ["O", 0.1009, 0.1639, 0.468], ["Er", 0.0029, 0.4081, 0.304], ["O", 0.5957, 0.2079, 0.7352], ["O", 0.7764, 0.2903, 0.6416], ["O", 0.3456, 0.7159, 0.4348], ["O", 0.2679, 0.9644, 0.408], ["O", 0.8766, 0.3418, 0.7517], ["O", 0.5632, 0.9618, 0.6915], ["Ta", 0.786, 0.8285, 0.4843], ["O", 0.7564, 0.7125, 0.6222], ["Ta", 0.322, 0.0464, 0.312], ["O", 0.4633, 0.5288, 0.636], ["O", 0.6088, 0.3586, 0.2435], ["O", 0.4175, 0.204, 0.3677], ["O", 0.9184, 0.4972, 0.4894], ["O", 0.5902, 0.3052, 0.4582], ["O", 0.2406, 0.6728, 0.8834], ["Er", 0.5953, 0.506, 0.4386], ["Er", 0.2522, 0.8371, 0.8213], ["Er", 0.0112, 0.7578, 0.3487], ["O", 0.8535, 0.7872, 0.3025], ["O", 0.3292, 0.1601, 0.4966], ["Ta", 0.4487, 0.1152, 0.4441], ["O", 0.4962, 0.8186, 0.3412], ["O", 0.2284, 0.6503, 0.6838], ["O", 0.2211, 0.2709, 0.5887], ["Ta", 0.2, 0.3024, 0.805], ["O", 0.768, 0.9719, 0.6285], ["O", 0.8153, 0.0015, 0.3499], ["O", 0.5533, 0.2721, 0.8609], ["Ta", 0.1006, 0.5041, 0.8591], ["Ta", 0.0664, 0.5085, 0.7187], ["Er", 0.5395, 0.9156, 0.5799], ["O", 0.6233, 0.8266, 0.5202], ["O", 0.7211, 0.643, 0.5142], ["O", 0.2888, 0.9318, 0.734], ["Ta", 0.8581, 0.3977, 0.5631], ["O", 0.8111, 0.0147, 0.4594], ["Ta", 0.9282, 0.908, 0.7881], ["O", 0.4698, 0.4436, 0.5292], ["O", 0.4819, 0.9984, 0.4974], ["H", 0.5065, 0.2919, 0.2433], ["H", 0.6689, 0.8871, 0.2105], ["H", 0.1835, 0.6931, 0.257], ["H", 0.0642, 0.6097, 0.2138], ["H", 0.595, 0.2628, 0.8253], ["H", 0.4217, 0.1263, 0.8731], ["H", 0.2756, 0.0419, 0.9081], ["H", 0.5036, 0.3215, 0.8486]]}, "structure_after_r2scan": {"lattice_angstrom": [[10.97, 0.0, 0.0], [-5.485, 9.5, 0.0], [0.0, 0.0, 23.068]], "sites_fractional": [["W", 0.1293, 0.6611, 0.0596], ["S", 0.793, 0.3254, 0.9921], ["S", 0.7973, 0.3286, 0.1284], ["W", 0.2964, 0.9947, 0.0614], ["S", 0.9624, 0.6622, 0.9917], ["S", 0.9629, 0.6608, 0.1278], ["W", 0.1294, 0.1614, 0.0596], ["S", 0.7968, 0.8281, 0.9914], ["S", 0.7957, 0.8266, 0.1276], ["W", 0.2962, 0.4936, 0.0583], ["S", 0.962, 0.1594, 0.9912], ["S", 0.9624, 0.1601, 0.1278], ["W", 0.4618, 0.8272, 0.0599], ["S", 0.1272, 0.4934, 0.9914], ["S", 0.129, 0.4916, 0.1258], ["W", 0.463, 0.3279, 0.0604], ["S", 0.1306, 0.9946, 0.9923], ["S", 0.1282, 0.995, 0.1286], ["W", 0.6293, 0.661, 0.059], ["S", 0.2971, 0.3263, 0.9913], ["S", 0.2959, 0.3288, 0.1277], ["W", 0.796, 0.9938, 0.0597], ["S", 0.463, 0.6621, 0.9909], ["S", 0.4618, 0.6594, 0.1272], ["W", 0.629, 0.1613, 0.061], ["S", 0.2963, 0.8298, 0.9926], ["S", 0.2953, 0.8262, 0.1286], ["W", 0.796, 0.494, 0.0597], ["S", 0.4626, 0.1605, 0.9933], ["S", 0.4628, 0.1621, 0.1294], ["W", 0.9627, 0.8279, 0.06], ["S", 0.6294, 0.4937, 0.9913], ["S", 0.6302, 0.4962, 0.1275], ["W", 0.9608, 0.3256, 0.0591], ["S", 0.6287, 0.9949, 0.9922], ["S", 0.6287, 0.9933, 0.1279], ["Er", 0.5054, 0.4745, 0.7278], ["Er", 0.663, 0.7511, 0.3244], ["O", 0.1099, 0.6123, 0.3875], ["Ta", 0.9086, 0.905, 0.6315], ["O", 0.7325, 0.4468, 0.5693], ["O", 0.1148, 0.1743, 0.3516], ["O", 0.1664, 0.453, 0.7806], ["O", 0.3993, 0.3757, 0.8172], ["O", 0.0891, 0.11, 0.8064], ["O", 0.1344, 0.9585, 0.301], ["O", 0.0177, 0.0936, 0.6824], ["Er", 0.8822, 0.6171, 0.8274], ["O", 0.9294, 0.2169, 0.2736], ["Ta", 0.7528, 0.3858, 0.7076], ["Er", 0.6947, 0.0919, 0.3073], ["O", 0.3693, 0.3973, 0.4268], ["O", 0.7252, 0.9245, 0.2544], ["O", 0.2622, 0.3174, 0.7195], ["O", 0.5476, 0.6841, 0.7453], ["Ta", 0.7376, 0.4684, 0.3123], ["Er", 0.267, 0.5118, 0.6105], ["Er", 0.801, 0.3385, 0.4321], ["O", 0.0607, 0.8423, 0.8131], ["O", 0.7854, 0.5255, 0.3928], ["O", 0.9759, 0.3051, 0.4011], ["O", 0.3548, 0.729, 0.5785], ["Er", 0.3449, 0.3488, 0.3338], ["O", 0.7136, 0.4816, 0.7704], ["O", 0.3393, 0.2024, 0.2704], ["O", 0.1577, 0.7978, 0.5292], ["O", 0.4909, 0.0592, 0.2799], ["O", 0.9186, 0.5822, 0.2862], ["Ta", 0.4478, 0.0526, 0.6914], ["O", 0.2595, 0.8172, 0.3145], ["Ta", 0.291, 0.3247, 0.4997], ["Er", 0.1399, 0.9622, 0.4923], ["O", 0.9351, 0.488, 0.8827], ["Ta", 0.6281, 0.5368, 0.5904], ["O", 0.6683, 0.7388, 0.4182], ["O", 0.1291, 0.9783, 0.6282], ["O", 0.7968, 0.9897, 0.7651], ["O", 0.1431, 0.3523, 0.8754], ["O", 0.9435, 0.9109, 0.5481], ["O", 0.6167, 0.1038, 0.4004], ["Er", 0.8627, 0.1637, 0.6888], ["O", 0.0653, 0.3616, 0.6673], ["O", 0.9613, 0.8606, 0.4334], ["O", 0.8178, 0.2459, 0.5209], ["O", 0.9368, 0.5525, 0.686], ["O", 0.4838, 0.8875, 0.8056], ["O", 0.6293, 0.4324, 0.6636], ["Ta", 0.9773, 0.1392, 0.4101], ["Ta", 0.3065, 0.6991, 0.3582], ["Ta", 0.5991, 0.8687, 0.7546], ["O", 0.136, 0.6015, 0.2391], ["Er", 0.97, 0.0239, 0.2836], ["O", 0.328, 0.0227, 0.8691], ["Er", 0.5841, 0.9026, 0.437], ["O", 0.2692, 0.5215, 0.3257], ["O", 0.7817, 0.3238, 0.3316], ["O", 0.411, 0.992, 0.6153], ["O", 0.38, 0.1822, 0.6819], ["Ta", 0.2092, 0.1721, 0.6568], ["O", 0.9166, 0.8351, 0.7123], ["O", 0.2298, 0.4546, 0.5162], ["Er", 0.2051, 0.783, 0.6165], ["O", 0.0737, 0.6131, 0.791], ["Er", 0.1678, 0.6236, 0.4908], ["O", 0.579, 0.5177, 0.3318], ["O", 0.0745, 0.5368, 0.5844], ["O", 0.8049, 0.773, 0.8296], ["O", 0.1114, 0.1657, 0.4725], ["Er", 0.0192, 0.4161, 0.3108], ["O", 0.6058, 0.1978, 0.7342], ["O", 0.7841, 0.2848, 0.64], ["O", 0.3615, 0.7269, 0.4372], ["O", 0.2831, 0.9716, 0.4104], ["O", 0.883, 0.3361, 0.7498], ["O", 0.5733, 0.9544, 0.6873], ["Ta", 0.7997, 0.8291, 0.4843], ["O", 0.7652, 0.7143, 0.6231], ["Ta", 0.3374, 0.0549, 0.3159], ["O", 0.4743, 0.5326, 0.6369], ["O", 0.6254, 0.3681, 0.2468], ["O", 0.4335, 0.2118, 0.3714], ["O", 0.9373, 0.5053, 0.4901], ["O", 0.6025, 0.3103, 0.4621], ["O", 0.2466, 0.6735, 0.8791], ["Er", 0.6034, 0.5082, 0.4402], ["Er", 0.2591, 0.8302, 0.815], ["Er", 0.0271, 0.7689, 0.3521], ["O", 0.8662, 0.7975, 0.3086], ["O", 0.3396, 0.1597, 0.4992], ["Ta", 0.4635, 0.1199, 0.4481], ["O", 0.513, 0.8278, 0.3445], ["O", 0.237, 0.644, 0.6834], ["O", 0.2343, 0.2747, 0.5906], ["Ta", 0.2118, 0.3067, 0.8053], ["O", 0.7884, 0.9801, 0.6263], ["O", 0.8285, 0.0117, 0.3555], ["O", 0.5533, 0.2566, 0.8568], ["Ta", 0.1031, 0.504, 0.8575], ["Ta", 0.0714, 0.5029, 0.716], ["Er", 0.5556, 0.9184, 0.5796], ["O", 0.6358, 0.8294, 0.5204], ["O", 0.7268, 0.6427, 0.5147], ["O", 0.2925, 0.9091, 0.7256], ["Ta", 0.878, 0.4055, 0.5633], ["O", 0.8276, 0.0166, 0.4631], ["Ta", 0.9425, 0.9133, 0.7857], ["O", 0.4825, 0.4404, 0.5307], ["O", 0.4996, 0.0017, 0.4993], ["H", 0.5237, 0.2998, 0.2458], ["H", 0.6921, 0.9097, 0.215], ["H", 0.1978, 0.6947, 0.2573], ["H", 0.053, 0.6096, 0.2307], ["H", 0.6009, 0.2493, 0.8227], ["H", 0.422, 0.1157, 0.8669], ["H", 0.2608, 0.0393, 0.8896], ["H", 0.5127, 0.3143, 0.8442]]}, "definitions": "The barrier for holes is the channel's valence edge less the insulator's, and that for electrons is the insulator's conduction edge less the channel's. By our own rule, the glass's valence edge passes over one filled level for every 20 anions, which in oxides usually puts it 0.2 to 0.7 eV under the highest, and with nitrogen can put it further. Its conduction edge passes over up to as many empty levels that are spread over fewer than ten atoms.", "run_times": ["r²SCAN and HSE06 on the channel in our DFT code, 2 runs (3 to 12 atoms): 22 to 28 s each on 16 vCPUs (AMD EPYC, Intel Xeon).", "melt, quench and vibrations of the glass with PET-MAD, 6 runs (96 atoms): 819 to 1,031 s each on 4 vCPUs (Intel Xeon).", "r²SCAN relaxation of the glass in our DFT code, 6 runs (96 atoms): 144 to 791 s each on 16 vCPUs (AMD EPYC, Intel Xeon).", "levels of the glass in our DFT code, once with HSE06 and twice with dielectric-dependent PBE0, 6 runs (96 atoms): 209 to 1,172 s each on 16 vCPUs (AMD EPYC, Intel Xeon).", "melt and quench of the film with PET-MAD, 16 runs (120 atoms): 681 to 2,093 s each on 4 vCPUs (AMD EPYC, Intel Xeon).", "relaxation of the sheet on the film with PET-MAD and D3, 16 runs (156 atoms): 253 to 636 s each on 4 vCPUs (AMD EPYC, Intel Xeon).", "r²SCAN+rVV10 relaxation of the stack in our DFT code, 16 runs (156 atoms): 68 to 209 s each on 16 vCPUs (AMD EPYC, Intel Xeon)."]}